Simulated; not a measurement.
{"material": "amorphous Mo₅₂Zr₄₈", "family": "amorphous metals", "design": {"base": "Mo", "second": "Zr", "second_percent": 48, "third": null, "third_percent": 0, "fourth": null, "fourth_percent": 0}, "nominal_atomic_percent": {"Mo": 52.0, "Zr": 48.0}, "method": "One cell of this glass, which learned potentials quenched from the melt and DFT then relaxed. One cell's values scatter about the glass's. So fast a quench leaves more disorder than a real glass has, and the composition may really crystallise or unmix. VASP then calculated the cells in r²SCAN at one k-point, without spin. A cell counts as relaxed if no force is over 0.15 eV/Å. For the moduli, our DFT code relaxed the atoms of this cell further, to a tolerance of 0.01 eV/Å, in r²SCAN at one k-point, at VASP's volume and with spin treated as in VASP. No atom moved by more than 0.08 Å. Our DFT code then relaxed the atoms again under each of six strains, at ±1%. A cell gives no moduli if an atom then moves by over 0.15 Å. One k-point is coarse for a metal, so a finer mesh could move the moduli either way. The moduli are Voigt's averages, an upper bound. Neighbours are counted within the mean of their solid-angle shells, and their means are over the atoms. The mean bond length averages each kind of bond's median. The formation energy is from the elements' crystals and molecules, whose runs had their own cutoff and k-meshes, with no correction.", "check_against_measurements": {"summary": "Against measurements on amorphous metals, this method's mean error, and its root-mean-square error in a change, were: density 3% high and 9% (31 cases); Young's modulus 9% low and 17% (58 cases, and 2 with no value). Over amorphous materials of all sorts, they were 1% high and 2% for 50 bond lengths, and 1% high and 13% for 53 coordination numbers. No formation energy or thermal conductivity was compared. Magnetisations were compared almost only for alloys rich in Fe, Co and Ni. The spins start parallel, so a dilute alloy can keep a moment here and really be no ferromagnet, as Co₄₅Y₅₅ did, with 0.12 T. Moduli for which DFT relaxed the atoms under strain, as here, weren't compared with measurements. In those that were, a learned potential proposed how the atoms shift, which relaxes them less fully, and so gives stiffer values. So this record's method is probably further below measured moduli, on average, than that comparison shows.", "properties": {"density": {"bar": "missed, with an error in a change of 9%, against a bar of 5.5% and 80% for predicting no change", "least_change_taken_as_resolved": "10%"}, "Young's modulus": {"bar": "unchecked", "least_change_taken_as_resolved": "22%"}}}, "atoms_in_the_cell": {"Mo": 52, "Zr": 48}, "density_g_per_cm3": 8.027, "youngs_modulus_gpa": 70.309, "mean_coordination": 12.54, "mean_bond_length_angstrom": 3.039, "formation_energy_ev_per_atom": 0.171, "bulk_modulus_gpa": 139.769, "shear_modulus_gpa": 24.824, "failures": [], "structure_from_the_learned_potential": {"cubic_cell_side_angstrom": 12.484, "positions_angstrom": {"Mo": [[5.327, 7.604, 8.437], [5.844, 10.347, 4.424], [3.243, 1.627, 4.015], [9.478, 10.974, 6.616], [11.774, 9.59, 6.963], [0.902, 4.74, 6.117], [9.354, 0.669, 5.172], [12.356, 1.811, 4.512], [6.278, 5.282, 9.538], [10.24, 8.31, 8.348], [0.029, 7.316, 6.04], [9.509, 6.761, 0.635], [4.566, 9.94, 6.929], [8.895, 0.059, 2.041], [1.425, 3.539, 3.321], [2.63, 4.247, 7.729], [3.206, 4.375, 4.965], [6.228, 2.293, 8.108], [0.885, 8.961, 11.647], [7.065, 10.766, 2.081], [1.677, 3.83, 0.712], [4.698, 2.08, 6.175], [2.927, 1.623, 12.237], [9.132, 5.652, 10.027], [7.473, 9.356, 6.75], [11.444, 0.595, 9.941], [5.625, 7.901, 5.602], [8.25, 4.098, 7.94], [3.664, 5.856, 9.454], [10.216, 3.314, 9.82], [11.968, 5.08, 1.396], [5.274, 8.589, 2.415], [7.464, 2.499, 5.948], [1.491, 11.935, 4.427], [7.482, 8.375, 0.569], [4.575, 6.46, 3.959], [8.961, 2.742, 3.897], [4.091, 2.46, 1.861], [9.794, 4.026, 12.336], [5.773, 10.116, 12.305], [9.108, 4.916, 2.34], [4.192, 12.248, 8.107], [6.646, 0.24, 9.969], [3.977, 12.019, 5.328], [10.893, 7.162, 3.057], [0.256, 8.873, 4.159], [1.417, 11.838, 11.98], [12.298, 7.778, 1.074], [2.079, 4.071, 10.586], [8.392, 10.851, 4.298], [3.574, 5.209, 2.064], [7.525, 5.58, 11.939]], "Zr": [[6.744, 12.115, 6.733], [7.856, 6.823, 7.441], [8.298, 5.235, 5.063], [2.161, 6.46, 12.174], [0.181, 3.314, 8.738], [7.362, 2.964, 10.614], [0.888, 10.318, 2.007], [10.886, 2.29, 2.089], [9.92, 8.29, 5.358], [6.149, 10.232, 9.341], [4.161, 2.425, 9.585], [3.95, 11.769, 2.093], [1.688, 0.651, 9.44], [11.297, 11.427, 4.106], [11.376, 11.627, 0.078], [6.109, 0.701, 0.243], [8.318, 10.892, 11.97], [10.498, 2.912, 6.474], [4.703, 4.165, 12.102], [0.912, 6.874, 8.915], [3.967, 11.786, 11.043], [8.92, 1.15, 8.39], [2.893, 7.191, 6.537], [1.205, 0.949, 1.986], [5.134, 7.34, 11.508], [9.962, 9.53, 2.014], [3.171, 9.337, 4.172], [7.833, 8.046, 10.211], [7.688, 8.035, 3.514], [5.351, 4.936, 6.802], [9.489, 10.849, 9.251], [11.389, 4.799, 4.268], [9.316, 1.19, 11.755], [6.384, 5.914, 1.737], [11.79, 0.073, 7.195], [7.587, 2.882, 1.319], [1.538, 6.599, 3.242], [3.201, 9.139, 0.644], [3.124, 9.071, 9.599], [11.906, 5.533, 11.149], [6.405, 0.739, 3.681], [1.805, 10.535, 6.837], [1.911, 1.7, 6.459], [10.614, 8.549, 11.273], [10.759, 5.661, 7.594], [0.124, 10.353, 9.577], [5.742, 3.708, 3.806], [12.376, 2.29, 11.784]]}}, "structure_relaxed_by_dft": {"cubic_cell_side_angstrom": 12.467, "positions_angstrom": {"Mo": [[5.294, 7.642, 8.426], [5.785, 10.386, 4.526], [3.305, 1.595, 3.988], [9.641, 10.988, 6.738], [12.36, 9.546, 6.382], [0.927, 4.711, 6.066], [9.338, 0.638, 5.248], [0.058, 1.663, 4.477], [6.268, 5.348, 9.488], [10.296, 8.348, 8.261], [12.314, 7.078, 5.75], [9.571, 6.719, 0.523], [4.575, 9.943, 7.035], [8.902, 0.06, 2.0], [1.544, 3.451, 3.245], [2.759, 4.376, 7.647], [3.284, 4.408, 4.891], [6.118, 2.493, 8.123], [0.811, 8.908, 11.645], [7.101, 10.791, 2.152], [1.739, 3.799, 0.637], [4.707, 2.218, 6.099], [2.973, 1.649, 12.268], [9.134, 5.629, 10.01], [7.439, 9.458, 6.891], [11.272, 0.71, 9.545], [5.496, 7.944, 5.647], [8.285, 4.165, 7.892], [3.684, 5.884, 9.444], [10.254, 3.275, 9.704], [11.919, 4.939, 1.422], [5.3, 8.759, 2.523], [7.453, 2.569, 5.942], [1.455, 11.838, 4.566], [7.518, 8.405, 0.567], [4.414, 6.624, 3.877], [8.96, 2.675, 3.866], [4.2, 2.521, 1.867], [9.805, 3.979, 12.298], [5.644, 9.999, 12.455], [9.097, 4.898, 2.309], [4.171, 12.347, 8.271], [6.557, 0.308, 9.89], [3.956, 12.049, 5.42], [10.709, 6.937, 3.096], [0.077, 8.796, 3.845], [1.609, 11.439, 12.166], [12.181, 7.706, 1.039], [2.127, 4.107, 10.571], [8.34, 10.856, 4.371], [3.588, 5.394, 1.91], [7.499, 5.54, 11.928]], "Zr": [[6.665, 12.184, 6.796], [7.925, 6.926, 7.386], [8.637, 5.264, 5.078], [2.072, 6.446, 12.05], [0.318, 3.361, 8.691], [7.38, 2.956, 10.56], [0.796, 10.43, 1.983], [10.886, 2.199, 2.022], [9.932, 8.51, 5.373], [6.011, 10.237, 9.495], [3.967, 2.312, 9.611], [3.919, 11.651, 2.183], [1.475, 0.454, 9.688], [11.185, 11.464, 4.023], [11.424, 11.577, 12.226], [6.102, 0.669, 0.31], [8.302, 10.827, 11.998], [10.604, 2.823, 6.522], [4.778, 4.167, 12.082], [0.936, 6.929, 8.907], [3.949, 11.776, 11.199], [8.837, 1.163, 8.278], [2.779, 7.261, 6.588], [1.303, 0.995, 1.891], [5.098, 7.317, 11.574], [9.923, 9.489, 1.977], [2.932, 9.37, 4.373], [7.785, 8.04, 10.154], [7.638, 8.011, 3.65], [5.431, 5.108, 6.703], [9.161, 10.791, 9.293], [11.476, 4.535, 4.169], [9.263, 1.129, 11.66], [6.35, 6.014, 1.716], [11.949, 12.46, 6.94], [7.564, 2.885, 1.288], [1.443, 6.425, 3.194], [3.073, 8.712, 1.065], [3.028, 9.051, 9.906], [11.877, 5.495, 11.111], [6.389, 0.806, 3.701], [2.037, 10.709, 7.283], [2.042, 1.691, 6.604], [10.529, 8.463, 11.147], [10.816, 5.656, 7.67], [12.259, 10.185, 9.26], [5.88, 3.878, 3.793], [12.311, 2.294, 11.728]]}}, "run_times": ["tight r²SCAN relaxation in our DFT code, 6 runs (100 atoms): 39 to 112 s each on 16 vCPUs (AMD EPYC, Intel Xeon).", "r²SCAN relaxations in our DFT code at a strain of each sign, 31 runs (100 atoms): 70 to 248 s each on 16 vCPUs (AMD EPYC, Intel Xeon)."]}